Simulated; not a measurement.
{"material": "amorphous SiO₂/largely crystalline HfO₂ with an oxide layer of 75% Ga and 25% Nd", "family": "dipole layers between amorphous silica and largely crystalline hafnia", "design": {"dopant": "Ga", "codopant": "Nd", "share": 25}, "added_cations_1e14_per_cm2": {"Ga": 5.44, "Nd": 1.81}, "method": "Learned potentials made this structure. NEP89 quenched the two films, and PET-MAD relaxed them, and then, with every mass set to 25 u, melted the middle of the stack at 5000 K, held it at 3200 K for 4.5 ps, cooled it to 1400 K in 9 ps and then to 100 K, and relaxed it. r²SCAN in our DFT code at 500 eV (PAW, Γ point, dipole correction) then relaxed it for up to 12 steps, towards 0.12 eV/Å. Atoms tagged 0 stayed where the potentials put them, and those tagged 2 moved as one body. The undoped stacks' and crystalline oxides' values were calculated beforehand in our DFT code, with the same PAW files. A threshold shift is the vacuum step of a blank, which is the same stack with a layer of HfO₂, less this stack's. The learned potential is poor for open 4f shells, so it melted La in place of Nd, and only the DFT relaxation tells the two apart. There Nd is trivalent, with its 4f electrons held in the core, so their levels are left out of the gap.", "check_against_measurements": "This method missed its check: for six elements, differences between mean shifts were 0.32 V off, where 0.25 was allowed and predicting no change gives 0.44. That supports a large change's direction, and not its size. The other quantities are unchecked. No measured shift was compared for Ga. No measured shift was compared for Nd.", "limits": "There is no silicon channel, gate metal or fixed charge, and the layer was put at the interface by hand. The potentials have no explicit long-range electrostatics. PET-MAD's energies favour large dipoles more than r²SCAN's do, so it probably exaggerates differences between layers. The slab's free faces can set its gap. The melt's height is fixed by an assumed volume for each oxide, which the added thickness mostly repeats.", "note": "This is one small glass. Its step scatters from glass to glass by 0.6 to 1.2 V, depending on the layer, so only the mean of many is a prediction. A state's shares are as our DFT code divides it among the atoms, and another division would give other shares.", "caution": "Some of these results are doubtful; see the notes after them.", "zero_of_the_shifts": "The blank only adds HfO₂ to HfO₂, which should shift nothing, yet its vacuum step lies 0.26 ± 0.05 V from that of the stack with no layer, for an unknown cause. So the zero of these shifts is unsure by about that much, and those from the blank were mostly more negative than the measured ones. This layer's mean shift is negative from the blank and positive from the stack with no layer, so the calculation doesn't show which way it moves a threshold.", "threshold_shift_of_all_cells_V": {"mean": -0.177, "standard_error": 0.075, "cells": 128, "mean_from_the_stack_with_no_layer": 0.088}, "r2SCAN": {"vacuum_step_hafnia_less_silica_eV": -1.422, "slab_gap_eV": 3.618, "highest_filled_state_shares": {"O": 0.94, "Si": 0.0, "Hf": 0.01, "Ga": 0.02, "Nd": 0.02}, "lowest_empty_state_shares": {"O": 0.55, "Si": 0.04, "Hf": 0.06, "Ga": 0.34, "Nd": 0.02}, "threshold_shift_V": 0.277, "largest_force_left_eV_per_angstrom": 0.289, "dopants": {"Ga": {"effective_coordination_number": 4.17, "oxygen_bond_angstrom": 1.902, "share_of_its_oxygens_on_Si": 0.55, "share_of_its_oxygens_on_Hf": 0.3}, "Nd": {"effective_coordination_number": 5.72, "oxygen_bond_angstrom": 2.438, "share_of_its_oxygens_on_Si": 0.2, "share_of_its_oxygens_on_Hf": 0.6}}, "Si_O_Si_bridges": 42, "oxygens_on_one_Si": 13, "O_O_bonds": 0}, "structure_from_the_learned_potentials": {"cell_angstrom": [10.5, 10.5, 29.0], "elements": "O O O O O O O O O Si O O Si Si O Si Si Si O O O O O O O Si O O O O O Si O O O O O O O O O O Si Si Si O Si O O O Si O O O Si Si O O Si Si Si O Si O Si Si O O Si O Si Si O Hf O O Hf Hf Hf O O Hf Hf O O O O Hf O O O O Hf Hf Hf Hf Hf O O O O Hf Hf O O O Hf O Hf O O O Hf Hf O O Hf O O Hf O Hf O O O Hf Hf O O O O O O Hf O O O O O O O O O O O O O O Ga Ga O Ga Ga O Ga O O Ga O Nd O Nd O O", "tags": "01101110110101000101001000100111001000011100110111111101000100000100111121112212122111121122111111222112222212221121222222121221111122122212111111111111111111111111", "positions_angstrom": [[2.528, 2.356, 7.874], [2.167, 6.422, 11.125], [8.783, 9.284, 10.986], [9.384, 2.866, 5.601], [2.802, 0.429, 11.476], [10.432, 8.116, 12.911], [9.381, 0.284, 14.606], [5.701, 1.542, 8.259], [3.682, 0.022, 8.985], [1.713, 7.532, 10.047], [9.777, 0.232, 5.87], [4.981, 6.132, 11.945], [1.121, 2.605, 8.647], [0.379, 0.787, 14.16], [4.651, 5.591, 5.331], [5.046, 5.304, 8.485], [5.757, 1.38, 6.646], [9.916, 9.306, 9.832], [10.267, 6.33, 7.686], [0.532, 4.605, 13.003], [6.161, 8.542, 7.988], [0.676, 4.146, 8.491], [4.141, 10.378, 15.81], [8.3, 8.687, 6.319], [2.06, 7.514, 8.472], [2.782, 2.344, 6.255], [2.724, 8.693, 10.675], [6.246, 7.569, 5.545], [6.214, 5.723, 7.453], [7.129, 7.007, 9.908], [0.127, 7.853, 10.021], [7.995, 5.955, 10.815], [2.756, 3.814, 5.567], [6.211, 10.37, 6.172], [3.838, 2.538, 10.154], [10.495, 1.789, 7.806], [9.468, 9.701, 8.325], [2.093, 6.323, 6.162], [4.251, 1.66, 6.033], [5.104, 8.703, 10.575], [1.182, 2.256, 10.222], [7.895, 9.051, 13.413], [6.706, 8.83, 6.491], [8.045, 3.649, 6.187], [8.931, 8.379, 12.358], [5.175, 0.592, 10.794], [3.29, 5.213, 6.15], [8.508, 6.828, 12.067], [0.566, 10.339, 10.215], [4.628, 6.755, 9.121], [3.873, 9.902, 10.488], [5.443, 4.444, 9.764], [3.648, 2.725, 16.066], [4.867, 3.61, 12.365], [1.117, 7.121, 7.2], [5.534, 4.715, 11.406], [1.428, 1.684, 5.606], [7.371, 4.934, 5.359], [9.78, 4.975, 8.452], [1.251, 0.927, 11.149], [6.162, 5.963, 5.848], [6.855, 2.518, 6.21], [9.676, 9.382, 6.754], [8.59, 4.231, 7.627], [10.389, 1.69, 6.174], [5.82, 7.806, 9.388], [3.717, 4.89, 7.68], [0.492, 8.458, 6.509], [7.877, 10.128, 14.652], [9.183, 5.328, 9.91], [4.56, 1.377, 9.363], [5.734, 4.829, 15.975], [3.577, 9.144, 23.669], [2.884, 3.891, 17.426], [7.009, 5.86, 15.99], [2.146, 5.846, 17.813], [1.828, 2.743, 23.239], [1.828, 7.992, 23.237], [5.335, 1.384, 19.423], [7.079, 6.703, 23.605], [3.925, 2.867, 19.108], [3.577, 5.328, 22.138], [5.328, 7.991, 23.237], [1.407, 4.486, 15.987], [7.918, 7.784, 18.232], [8.945, 10.438, 18.111], [10.35, 7.918, 19.618], [0.081, 0.079, 22.138], [1.828, 0.189, 17.893], [9.448, 5.758, 17.578], [0.075, 3.894, 23.662], [5.326, 9.459, 21.849], [1.778, 6.621, 19.599], [5.398, 4.558, 19.476], [3.468, 9.359, 17.449], [8.532, 7.093, 16.318], [8.923, 6.42, 19.449], [7.035, 0.173, 19.863], [0.078, 6.704, 23.605], [3.579, 1.454, 23.611], [1.828, 4.208, 21.847], [6.992, 9.598, 17.879], [1.966, 1.474, 19.463], [8.83, 9.462, 21.845], [1.83, 1.481, 21.657], [8.831, 6.733, 21.651], [8.828, 2.741, 23.232], [0.079, 9.146, 23.663], [8.72, 1.458, 19.454], [7.075, 3.892, 23.658], [5.324, 1.48, 21.651], [7.079, 1.452, 23.602], [0.241, 9.386, 18.341], [1.203, 6.6, 16.168], [5.328, 6.73, 21.654], [2.014, 6.451, 14.277], [5.326, 2.742, 23.232], [8.827, 4.211, 21.844], [8.833, 1.483, 21.649], [0.077, 5.327, 22.137], [1.83, 6.73, 21.654], [7.078, 0.076, 22.136], [0.122, 0.565, 19.937], [3.578, 3.895, 23.665], [1.524, 10.194, 14.447], [7.077, 5.328, 22.137], [3.578, 0.077, 22.143], [5.027, 4.818, 17.523], [1.416, 2.965, 18.356], [9.905, 6.258, 15.049], [3.577, 5.47, 20.021], [3.62, 0.33, 19.94], [1.831, 9.456, 21.845], [8.829, 7.994, 23.233], [4.522, 5.497, 15.056], [3.578, 6.703, 23.609], [0.078, 1.453, 23.609], [5.325, 4.209, 21.843], [3.87, 8.431, 13.374], [7.078, 9.144, 23.662], [6.594, 2.904, 19.624], [2.162, 8.382, 18.756], [5.196, 8.844, 18.183], [10.483, 8.19, 16.753], [7.702, 9.078, 15.967], [6.717, 0.702, 14.77], [0.49, 1.168, 12.54], [7.16, 4.763, 11.515], [4.346, 1.92, 11.906], [3.713, 7.357, 11.756], [0.595, 2.202, 14.907], [3.316, 10.227, 14.157], [5.276, 1.625, 15.671], [5.888, 0.916, 17.535], [3.731, 7.108, 14.676], [6.222, 3.337, 15.617], [0.137, 5.427, 20.042], [0.299, 6.342, 13.28], [7.104, 5.525, 19.961], [9.693, 3.595, 16.221], [9.066, 2.803, 18.19], [2.323, 3.738, 13.944], [2.971, 7.871, 16.191], [3.987, 1.378, 13.619]]}, "structure_after_r2SCAN": {"cell_angstrom": [10.5, 10.5, 29.0], "elements": "O O O O O O O O O Si O O Si Si O Si Si Si O O O O O O O Si O O O O O Si O O O O O O O O O O Si Si Si O Si O O O Si O O O Si Si O O Si Si Si O Si O Si Si O O Si O Si Si O Hf O O Hf Hf Hf O O Hf Hf O O O O Hf O O O O Hf Hf Hf Hf Hf O O O O Hf Hf O O O Hf O Hf O O O Hf Hf O O Hf O O Hf O Hf O O O Hf Hf O O O O O O Hf O O O O O O O O O O O O O O Ga Ga O Ga Ga O Ga O O Ga O Nd O Nd O O", "tags": "01101110110101000101001000100111001000011100110111111101000100000100111121112212122111121122111111222112222212221121222222121221111122122212111111111111111111111111", "positions_angstrom": [[2.528, 2.356, 7.874], [1.972, 6.44, 11.266], [8.936, 9.384, 11.026], [9.384, 2.866, 5.601], [2.909, 0.343, 11.428], [10.729, 8.113, 12.784], [9.826, 0.509, 14.684], [5.701, 1.542, 8.259], [3.71, -0.009, 8.989], [1.726, 7.539, 10.057], [9.777, 0.232, 5.87], [4.916, 6.264, 11.903], [1.121, 2.605, 8.647], [0.818, 0.908, 14.171], [4.651, 5.591, 5.331], [5.046, 5.304, 8.485], [5.757, 1.38, 6.646], [9.991, 9.354, 9.811], [10.267, 6.33, 7.686], [0.858, 4.615, 13.386], [6.161, 8.542, 7.988], [0.676, 4.146, 8.491], [4.724, 10.695, 15.688], [8.3, 8.687, 6.319], [2.06, 7.514, 8.472], [2.782, 2.344, 6.255], [2.872, 8.562, 10.705], [6.246, 7.569, 5.545], [6.214, 5.723, 7.453], [7.191, 7.053, 9.889], [0.148, 7.873, 9.982], [8.06, 6.053, 10.828], [2.756, 3.814, 5.567], [6.211, 10.37, 6.172], [3.834, 2.575, 10.081], [10.495, 1.789, 7.806], [9.468, 9.701, 8.325], [2.093, 6.323, 6.162], [4.251, 1.66, 6.033], [5.266, 8.808, 10.512], [1.214, 2.242, 10.215], [8.339, 9.167, 13.508], [6.706, 8.83, 6.491], [8.045, 3.649, 6.187], [9.198, 8.43, 12.347], [5.238, 0.671, 10.759], [3.29, 5.213, 6.15], [8.645, 6.931, 12.049], [0.718, 10.316, 10.152], [4.654, 6.762, 9.123], [3.992, 9.86, 10.489], [5.478, 4.483, 9.786], [4.382, 3.052, 16.022], [4.875, 3.736, 12.329], [1.117, 7.121, 7.2], [5.554, 4.865, 11.398], [1.428, 1.684, 5.606], [7.371, 4.934, 5.359], [9.78, 4.975, 8.452], [1.389, 0.899, 11.117], [6.162, 5.963, 5.848], [6.855, 2.518, 6.21], [9.676, 9.382, 6.754], [8.59, 4.231, 7.627], [10.389, 1.69, 6.174], [5.849, 7.817, 9.392], [3.717, 4.89, 7.68], [0.492, 8.458, 6.509], [8.35, 10.334, 14.659], [9.205, 5.331, 9.925], [4.552, 1.368, 9.339], [6.523, 5.136, 15.894], [4.427, 9.494, 23.57], [3.674, 4.276, 17.426], [7.824, 6.125, 15.864], [2.914, 6.21, 17.694], [2.678, 3.093, 23.139], [2.678, 8.342, 23.137], [6.165, 1.738, 19.368], [7.93, 7.053, 23.506], [4.876, 3.258, 19.003], [4.427, 5.678, 22.039], [6.178, 8.341, 23.138], [2.139, 4.761, 15.972], [8.714, 8.073, 18.222], [9.706, 10.72, 18.037], [11.184, 8.224, 19.509], [0.931, 0.428, 22.038], [2.611, 0.507, 17.785], [10.177, 6.032, 17.494], [0.926, 4.243, 23.563], [6.176, 9.808, 21.75], [2.603, 6.968, 19.503], [6.253, 4.873, 19.377], [4.236, 9.645, 17.341], [9.284, 7.414, 16.282], [9.767, 6.704, 19.365], [7.832, 0.487, 19.782], [0.929, 7.054, 23.506], [4.429, 1.803, 23.512], [2.678, 4.557, 21.748], [7.746, 9.829, 17.944], [2.751, 1.737, 19.382], [9.68, 9.812, 21.746], [2.68, 1.831, 21.558], [9.681, 7.083, 21.552], [9.678, 3.091, 23.132], [0.929, 9.495, 23.563], [9.508, 1.864, 19.241], [7.925, 4.242, 23.559], [6.174, 1.829, 21.552], [7.929, 1.802, 23.503], [1.008, 9.713, 18.241], [1.942, 6.883, 16.015], [6.178, 7.08, 21.554], [2.746, 6.654, 13.983], [6.176, 3.092, 23.133], [9.677, 4.56, 21.744], [9.683, 1.832, 21.55], [0.927, 5.677, 22.037], [2.68, 7.079, 21.554], [7.928, 0.426, 22.037], [0.926, 0.889, 19.827], [4.428, 4.244, 23.565], [1.906, 10.263, 14.499], [7.927, 5.677, 22.037], [4.428, 0.426, 22.043], [5.843, 5.194, 17.436], [2.321, 3.369, 18.476], [10.629, 6.524, 15.023], [4.419, 5.803, 19.893], [4.452, 0.678, 19.863], [2.681, 9.806, 21.746], [9.679, 8.344, 23.134], [5.319, 5.794, 14.963], [4.428, 7.052, 23.509], [0.928, 1.802, 23.509], [6.175, 4.558, 21.743], [4.271, 8.721, 13.318], [7.928, 9.493, 23.563], [7.538, 3.198, 19.482], [2.958, 8.726, 18.659], [5.937, 9.082, 18.089], [11.244, 8.443, 16.689], [8.275, 9.345, 16.008], [7.188, 0.916, 14.672], [0.705, 1.14, 12.542], [7.165, 4.936, 11.582], [4.418, 2.025, 11.784], [3.497, 7.362, 12.105], [1.186, 2.329, 14.854], [3.69, 10.415, 14.173], [6.012, 1.918, 15.765], [6.594, 1.17, 17.476], [4.494, 7.358, 14.585], [6.972, 3.621, 15.575], [0.993, 5.751, 19.949], [0.81, 6.374, 13.11], [7.954, 5.829, 19.878], [10.369, 4.04, 15.799], [9.946, 3.017, 17.845], [2.954, 3.751, 14.032], [3.672, 8.142, 16.048], [3.902, 1.614, 13.472]]}, "notes_on_the_results": {"known_limit": "Where our DFT code holds a lanthanide's 4f shell in the core, it uses pslibrary's PAW files with an added f projector. That projector was set by agreement with VASP, so a repeat in VASP isn't wholly independent. "}, "run_times": ["melt and quench of 2 cells with the learned potential PET-MAD, 64 runs (164 atoms): 2,640 to 5,559 s each on 4 vCPUs (AMD EPYC, Intel Xeon).", "r²SCAN relaxation in our DFT code, 128 runs (164 atoms): 117 to 1,167 s each on 16 vCPUs (AMD EPYC, Intel Xeon).", "HSE06 single point in our DFT code, 4 runs (164 atoms): 481 to 775 s each on 16 vCPUs (AMD EPYC, Intel Xeon)."]}